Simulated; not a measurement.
{"title": "GeBr₂ leaving (*Ge)(*GeH)GeBr₂, on Ge(110), with one H on each top Ge atom (after 1 HBr)", "sort": "desorption of a product", "process": "chemical etching, by neutral molecules or atoms in a vacuum, with no ions, light or solvent", "equation": "(*Ge)(*GeH)GeBr₂ → the surface without it + GeBr₂(g)", "notation": "A star marks an atom that is bound to the rest of the solid, a dot a dangling bond, and (g) one molecule or atom in the gas.", "surface": "Ge(110), with one H on each top Ge atom. On the reacting Ge atom, Br took the place of H. The surface had already been through (*Ge)(*GeH)₂GeBr + HBr(g) → (*Ge)(*GeH)GeBr₂ + *GeH₂. Each earlier step gave the lowest such product that a search found, whatever its barrier.", "series": [{"series": "A surface atom desorbs with its end groups (the atom's end groups: Br₂; the atom's bonds to the solid: 2; the earlier steps: 1 × HBr; what leaves with it: Br₂)", "what_changes": "the surface and its site", "here": "Ge(110), with one H on each top Ge atom; site 1; (*Ge)(*GeH)GeBr₂"}, {"series": "A surface atom desorbs with its end groups (the surface: Ge(110), with one H on each top Ge atom; the site: 1; the atom's end groups: X₂; the atom's bonds to the solid: 2; the earlier steps: 1 × HX; what leaves with it: X₂)", "what_changes": "the halogen X", "here": "Br"}], "method": {"slab": "The slab was cut from the bulk crystal, with 5 atomic layers and an H-capped back. The lowest layer and its H are held. For this record DFT relaxed all but the 24 held atoms of the slab's 86 (Ge₆₀H₂₄Br₂), in a periodic cell of 12.00 by 11.31 Å at 90° (1.36 nm²) that is 25 Å high. The cell's sides and the held atoms' places were set beforehand, with our DFT code, another plane-wave PAW code.", "dft": "Plane-wave PAW DFT in VASP 6.6.1, with a cutoff of 500 eV, a 2×2 mesh of k-points shifted from Γ by 0.5 and 0.5 of a step, Gaussian smearing of 0.01 eV and a dipole correction. Each gas is one molecule in a box, at the same cutoff. The PAW datasets are VASP's Br_GW, Ge_GW, Ge_d and H_GW, whose projectors are applied in real space on slabs. Of an element's two, the one with the d shell as valence is for its atoms in the bonds that the search named, those that leave, those bound to N, O or F before the step, and a gas's. Structures were converged on r²SCAN+rVV10's own forces, to 0.045 eV/Å unless a doubt says otherwise, by our optimiser, in which a learned potential only chooses the next point. Each energy is then a single point from a fresh start, with its total moment held at a whole number. Where a closed shell on a slab had orbitals that polarise easily, or a narrow gap, a start with opposed moments was tried too, and a triplet if that won, if the gap was narrow or, in r²SCAN+rVV10, if one atom had filled and empty levels close together. A molecule with a small gap was tried at other total moments. Other methods began from r²SCAN+rVV10's moments, and on a slab kept an open shell's total. The lowest state is given, and that search can miss a lower one. The values in HSE06-D3(BJ), rev-vdW-DF2 and RPBE are such single points on r²SCAN+rVV10's structures, and not those methods' own minima or saddles. RPBE has no dispersion term, so can put a state that dispersion binds, as it does a large adsorbed molecule, far too high. Short launches in RPBE start each run, seed its spins, and print the charges of r²SCAN+rVV10's orbitals, which they then hold still. Their energies and forces, of which VASP can warn, aren't used. HSE06's exact exchange is on VASP's coarser grid (PRECFOCK = Fast), which by an estimate puts about 1% of such cases off by 0.02 to 0.05 eV, or over 10% of a small value.", "search": "Paths were searched with the potential PET-MAD (PET-MAD-S 1.6, learned from r²SCAN without spin), with D3(BJ) added. From 2 choices of reacting atoms it relaxed 95 poses with the bonds half made, tried to climb from 3 of them to saddles, and drove the bonds from 10 other starts, and found 13 paths, repeats included. The choices were of these sorts: directly; with its two neighbours drawn together. 5 of the lowest paths were then tried in DFT. The record gives the lowest, preferring those without side reactions. Each saddle has a negative curvature in DFT, and was followed down on both sides. A lower path, or another reaction altogether, may exist. Beside those counts, a second search from 23 new starts, with another learned potential, offered DFT two further paths. The path that is given came from it. The lowest product was also sought by a second search, from new starts.", "clusters": "A value “on a cluster” is the slab's in HSE06-D3(BJ), plus the named method's less HSE06-D3(BJ)'s on H20Br2Ge12, which is cut from each structure around the reacting atoms, with H on its 16 cut bonds. A gas is its own cluster. Those runs are PySCF's, all-electron and scalar-relativistic (X2C), with density fitting and no counterpoise correction. The functionals are in x2c-TZVPPall with added diffuse functions, and the VV10 and rVV10 terms are evaluated on densities that were converged without them. Whatever the cluster leaves out, such as most of a molecule's binding by dispersion, stays the hybrid's. As a test of the cut, the change from r²SCAN+rVV10 to HSE06-D3(BJ) in the barrier differs by 0.12 eV between cluster and slab, or 13% of that value. In six steps of deposition, ωB97M-V's values on a cluster lay a mean 0.07 eV (6%) from its values on the whole slab in our DFT code, mostly binding more, and 0.19 eV (25%) for one adsorption.", "zero_point_terms": "They are harmonic, from the vibrations of 12 atoms at and around the reacting bonds, with all the others held. DFT's are from central differences of 0.03 Å, which soften the turning of an X–H, so that a free H₂'s or HF's reads up to about 200i cm⁻¹. "}, "known_errors": ["Against seven measured activation energies of eliminations from silanes, halodisilanes and germanes in the gas, r²SCAN+rVV10 with zero-point terms was off by 0.18 eV on average (8%), and missed our mark on the changes between like reactions (0.28 eV off, or about 100% of their mean size). On those molecules ωB97M-V (7%) and CCSD(T) (5%) met our marks. Taking SiF₂, SiCl₂, GeCl₂ or GeBr₂ out of a whole dimer on a perfect (100) terrace needed about twice the energy that their measured desorption temperatures imply (2.1 eV or 93% more, for an assumed prefactor of 10¹⁴ per second), which missed our mark, so a real face probably loses them by another route. These checks, and any counts of repeated searches, are from calculations in our DFT code, another code. The quickest 26 of 28 steps that were searched afresh in both codes had the same sort of outcome, though in one a search found only a part of the path. Their r²SCAN+rVV10 barriers and other energies differed by a mean 0.018 eV (under 2%), and by at most 0.05 eV but for two reaction energies (0.13 and 0.28 eV), whose searches probably found different products. The other 2 weren't compared.", "In a random 44 steps with a whole barrier, a harder search from another seed moved that by a mean 0.04 eV (3%), and lowered no highest saddle by over 0.05 eV, but in two it found only a barrier 0.3 or 0.5 eV (5 or 48%) higher. Of eight with a partial or stray path, it lowered one by 1.05 eV (75% of those barriers' mean). Of 11 with no barrier, it gave a saddle in one. ", "Energies are electronic ones, extrapolated to no smearing, with no zero-point, thermal or entropy terms and no spin–orbit coupling. They hold for this slab and coverage, and the slab's size wasn't varied for this case.", "A surface that earlier steps prepared may not be in its lowest form. ", "An earlier step can leave the site far uphill, by up to 4 eV on diamond and SiC and about 1 eV on H-ended (110) faces of Si and Ge. The next step can relieve that strain, which may then be half or more of its reaction energy."], "reacting_bonds": {"mechanism_searched": "The reacting Ge atom and its Br₂ are drawn away from every atom that holds them.", "site_and_mechanism": "with its two neighbours drawn together", "bonds_to_break": ["Ge49–Ge45", "Ge49–Ge55"], "pairs_that_the_search_drew_together": ["Ge45–Ge55"]}, "outcome": "Two saddles were found on the path.", "values": [{"quantity": "barrier", "definition": "The energy of saddle 2 less that of the surface before the step. It's the path's largest rise from a minimum to a later saddle.", "eV": {"r²SCAN+rVV10": 0.97, "HSE06-D3(BJ)": 1.15, "rev-vdW-DF2": 0.53, "RPBE": 0.24, "ωB97M-V on a cluster": 1.2}, "agreement": "The slab's 3 methods with dispersion span 0.62 eV, or 64% of r²SCAN+rVV10's value.", "zero_point_term_to_add_eV": {"r²SCAN+rVV10": -0.06}}, {"quantity": "reverse barrier", "definition": "The energy of saddle 2 less that of the path's end. It's the largest such rise on the way back from the path's end.", "eV": {"r²SCAN+rVV10": 0.92, "HSE06-D3(BJ)": 0.94, "rev-vdW-DF2": 0.84, "RPBE": 1.01, "ωB97M-V on a cluster": 1.1}, "agreement": "The slab's 3 methods with dispersion span 0.10 eV, or 11% of r²SCAN+rVV10's value.", "zero_point_term_to_add_eV": {"r²SCAN+rVV10": -0.02}}, {"quantity": "largest rise", "definition": "Each method's own largest rise from one state to a later one, between the reactants and the products, among the states that it calculated. In r²SCAN+rVV10 it's from the surface before the step to saddle 2.", "eV": {"r²SCAN+rVV10": 0.97, "HSE06-D3(BJ)": 1.15, "rev-vdW-DF2": 0.63, "RPBE": 0.24, "ωB97M-V on a cluster": 1.2}, "agreement": "The slab's 3 methods with dispersion span 0.52 eV, or 54% of r²SCAN+rVV10's value.", "zero_point_term_to_add_eV": {"r²SCAN+rVV10": -0.06}}, {"quantity": "reaction energy", "definition": "The energy of the products apart less that of the surface before the step. It's negative where the step releases energy. The surface after is the lowest of 2 relaxed forms.", "eV": {"r²SCAN+rVV10": 0.72, "HSE06-D3(BJ)": 1.06, "rev-vdW-DF2": 0.33, "RPBE": -0.9, "ωB97M-V on a cluster": 0.77}, "agreement": "The slab's 3 methods with dispersion agree on the sign, and span 0.73 eV, or 101% of r²SCAN+rVV10's value. RPBE, without dispersion, has the opposite sign to r²SCAN+rVV10.", "zero_point_term_to_add_eV": {"r²SCAN+rVV10": -0.04}}, {"quantity": "reaction energy before anything leaves", "definition": "The energy of the path's end less that of the surface before the step.", "eV": {"r²SCAN+rVV10": 0.05, "HSE06-D3(BJ)": 0.21, "rev-vdW-DF2": -0.31, "RPBE": -0.77, "ωB97M-V on a cluster": 0.1}, "agreement": "The slab's 3 methods with dispersion disagree on the sign, and span 0.52 eV. RPBE, without dispersion, has the opposite sign to r²SCAN+rVV10.", "zero_point_term_to_add_eV": {"r²SCAN+rVV10": -0.04}}, {"quantity": "desorption energy of what leaves", "definition": "The energy of the products apart less that of the path's end. It includes the surface's relaxation afterwards, and no barrier to it was searched for.", "eV": {"r²SCAN+rVV10": 0.66, "HSE06-D3(BJ)": 0.85, "rev-vdW-DF2": 0.63, "RPBE": -0.13, "ωB97M-V on a cluster": 0.67}, "agreement": "The slab's 3 methods with dispersion agree on the sign, and span 0.22 eV, or 33% of r²SCAN+rVV10's value. RPBE, without dispersion, has the opposite sign to r²SCAN+rVV10.", "zero_point_term_to_add_eV": {"r²SCAN+rVV10": 0.0}}], "rate_constants": {"about": "log₁₀ of rates in s⁻¹ over one saddle at one site, by harmonic transition-state theory. Each takes its method's energies, and r²SCAN+rVV10's quantum vibrations of the atoms that the zero-point terms cover, with those under 50 cm⁻¹ raised to that. The spread is that of the methods with dispersion. It isn't the whole error, since tunnelling, other paths, anharmonic motion and the other atoms' entropy are left out. None is given where a barrier is too low for the theory, or from a molecule that the method binds by under 3kT. They haven't been checked against measurements, and aren't rates of growth or etching.", "tables": [{"of": "From the surface before the step over saddle 2.", "rates": [{"celsius": 25, "log10_per_second": {"r²SCAN+rVV10": -1.9, "HSE06-D3(BJ)": -4.9, "rev-vdW-DF2": 5.5, "RPBE": 10.5, "ωB97M-V on a cluster": -5.8}, "spread_in_decades": 11.3}, {"celsius": 250, "log10_per_second": {"r²SCAN+rVV10": 5.0, "HSE06-D3(BJ)": 3.3, "rev-vdW-DF2": 9.2, "RPBE": 12.1, "ωB97M-V on a cluster": 2.8}, "spread_in_decades": 6.4}, {"celsius": 600, "log10_per_second": {"r²SCAN+rVV10": 8.7, "HSE06-D3(BJ)": 7.7, "rev-vdW-DF2": 11.2, "RPBE": null, "ωB97M-V on a cluster": 7.4}, "spread_in_decades": 3.8}]}, {"of": "Backwards from the path's end over saddle 2.", "rates": [{"celsius": 25, "log10_per_second": {"r²SCAN+rVV10": -2.4, "HSE06-D3(BJ)": -2.8, "rev-vdW-DF2": -1.1, "RPBE": null, "ωB97M-V on a cluster": -5.5}, "spread_in_decades": 4.4}, {"celsius": 250, "log10_per_second": {"r²SCAN+rVV10": 4.3, "HSE06-D3(BJ)": 4.0, "rev-vdW-DF2": 5.0, "RPBE": null, "ωB97M-V on a cluster": 2.5}, "spread_in_decades": 2.5}, {"celsius": 600, "log10_per_second": {"r²SCAN+rVV10": 7.8, "HSE06-D3(BJ)": 7.7, "rev-vdW-DF2": 8.3, "RPBE": null, "ωB97M-V on a cluster": 6.8}, "spread_in_decades": 1.5}]}]}, "notes": ["A separate search over sites and conformers found no product of this equation alone that lies more than 0.05 eV below this path's."], "states": {"about": "All of these are r²SCAN+rVV10's, unless a key names another method. An atom's number is its place in the cell, and a bonded neighbour is any atom within about 1.3 times the sum of the covalent radii, which at a saddle can be a mere contact. Energies count from the surface before the step, with any arriving gas far away. An imaginary wavenumber is from DFT's curvature along a direction that the optimiser's model gave, so its size is roughly a lower limit. Stiff vibrations are the harmonic ones above 1300 cm⁻¹, of the atoms around the reacting bonds alone. A slab's gap and edges are those of the whole thin slab at its k-points, surface states and underside included, so they aren't the material's own. Those points omit Γ, so they can overstate even the slab's gap, and serve only to compare states. Where a molecule has no bound empty level, its LUMO is a state of its box. The dipole is the whole cell's, and is positive where its positive end is on top. Bader's charges are left out where their basins were doubtful, and on a slab with covalent bonds between like atoms, where their signs can mislead. Hirshfeld's are on another scale, and are usually several times smaller. ", "in_order": [{"state": "the surface before the step", "is": "a minimum", "energy_eV": 0.0, "lengths_Å": {"Ge49–Ge45": 2.6, "Ge49–Ge55": 2.48, "Ge45–Ge55": 4.05}, "stiff_vibrations_per_cm": [2056, 2136], "bonded_neighbours_Å": {"Ge45": "Ge37 2.45, Ge39 2.46, Ge28 2.54, Ge49 2.60", "Ge49": "Br85 2.38, Br84 2.41, Ge55 2.48, Ge45 2.60", "Ge55": "H78 1.54, Ge53 2.45, Ge49 2.48, Ge38 2.48"}, "hirshfeld_charges_e": {"Ge45": 0.02, "Ge49": 0.18, "Ge55": 0.07}, "gap_eV": {"r²SCAN+rVV10": 1.44, "HSE06-D3(BJ)": 1.83}, "band_edges_from_the_vacuum_eV": {"r²SCAN+rVV10": {"highest_filled": -5.38, "lowest_empty": -3.95}, "HSE06-D3(BJ)": {"highest_filled": -5.56, "lowest_empty": -3.73}}, "dipole_e_Å": -0.35}, {"state": "the path's start", "is": "a minimum", "energy_eV": 0.01, "lengths_Å": {"Ge49–Ge45": 2.58, "Ge49–Ge55": 2.47, "Ge45–Ge55": 4.05}}, {"state": "saddle 1", "is": "a saddle", "energy_eV": 0.81, "lengths_Å": {"Ge49–Ge45": 4.48, "Ge49–Ge55": 2.7, "Ge45–Ge55": 4.28}, "stiff_vibrations_per_cm": [1979, 2045], "bonded_neighbours_Å": {"Ge45": "H86 1.92, Ge39 2.44, Ge28 2.44, Ge37 2.49", "Ge49": "Br84 2.39, Br85 2.44, Ge55 2.70", "Ge55": "H78 1.56, Ge53 2.47, Ge38 2.51, Ge49 2.70"}, "hirshfeld_charges_e": {"Ge45": 0.1, "Ge49": 0.17, "Ge55": -0.01}, "gap_eV": {"r²SCAN+rVV10": 0.64, "HSE06-D3(BJ)": 0.96}, "dipole_e_Å": -0.82, "other_bonds_since_the_reactants": "Ge45–H86 formed"}, {"state": "intermediate 1", "is": "a minimum", "energy_eV": 0.47, "lengths_Å": {"Ge49–Ge45": 5.17, "Ge49–Ge55": 2.57, "Ge45–Ge55": 4.48}, "other_bonds_since_the_reactants": "Ge45–H86 formed"}, {"state": "saddle 2", "is": "a saddle", "energy_eV": 0.97, "lengths_Å": {"Ge49–Ge45": 4.62, "Ge49–Ge55": 2.8, "Ge45–Ge55": 3.42}, "stiff_vibrations_per_cm": [1906, 2055], "bonded_neighbours_Å": {"Ge45": "Ge28 2.45, Ge37 2.46, Ge39 2.49", "Ge49": "Br84 2.39, Br85 2.40, Ge55 2.80", "Ge55": "H78 1.57, Ge53 2.43, Ge38 2.48, Ge49 2.80"}, "hirshfeld_charges_e": {"Ge45": 0.1, "Ge49": 0.24, "Ge55": -0.02}, "gap_eV": {"r²SCAN+rVV10": 0.73, "HSE06-D3(BJ)": 1.0}, "dipole_e_Å": -0.55}, {"state": "the path's end", "is": "a minimum", "energy_eV": 0.05, "lengths_Å": {"Ge49–Ge45": 5.03, "Ge49–Ge55": 3.27, "Ge45–Ge55": 2.65}, "stiff_vibrations_per_cm": [1699, 2060], "bonded_neighbours_Å": {"Ge45": "Ge37 2.45, Ge28 2.45, Ge39 2.56, Ge55 2.65", "Ge49": "H78 1.97, Br84 2.37, Br85 2.40", "Ge55": "H78 1.60, Ge53 2.46, Ge38 2.50, Ge45 2.65"}, "hirshfeld_charges_e": {"Ge45": 0.03, "Ge49": 0.26, "Ge55": 0.09}, "gap_eV": {"r²SCAN+rVV10": 1.29, "HSE06-D3(BJ)": 1.64}, "dipole_e_Å": -0.37, "other_bonds_since_the_reactants": "Ge49–H78 formed"}, {"state": "the surface after the step", "is": "a minimum", "lengths_Å": {"Ge45–Ge55": 2.64}, "stiff_vibrations_per_cm": [2061, 2066], "bonded_neighbours_Å": {"Ge45": "Ge28 2.45, Ge37 2.45, Ge39 2.58, Ge55 2.64", "Ge55": "H78 1.54, Ge53 2.45, Ge38 2.49, Ge45 2.64"}, "hirshfeld_charges_e": {"Ge45": 0.02, "Ge55": 0.08}, "gap_eV": {"r²SCAN+rVV10": 1.41, "HSE06-D3(BJ)": 1.76}, "band_edges_from_the_vacuum_eV": {"r²SCAN+rVV10": {"highest_filled": -5.02, "lowest_empty": -3.61}, "HSE06-D3(BJ)": {"highest_filled": -5.18, "lowest_empty": -3.42}}, "dipole_e_Å": -0.02}, {"state": "the leaving gas", "is": "a molecule of GeBr₂", "bonded_neighbours_Å": {"Ge49": "Br85 2.34, Br84 2.34"}, "hirshfeld_charges_e": {"Ge49": 0.31}, "homo_lumo_gap_eV": {"r²SCAN+rVV10": 3.19, "HSE06-D3(BJ)": 3.89}}]}, "structures": {"about": "Positions in Å of the reacting groups and the atoms that hold them, with the vacuum along +z. The minima and saddles are r²SCAN+rVV10's. The slab is periodic in its plane, so two bonded atoms may be printed a cell apart.", "the path's start": "Ge28 5.99 1.38 11.38; Ge37 3.92 -1.53 13.29; Ge38 4.05 4.19 13.26; Ge39 8.00 -1.44 13.33; Ge45 5.92 -0.13 13.42; Ge49 5.49 0.96 15.72; Ge53 1.89 1.49 15.17; Ge55 3.93 2.84 15.32; H78 3.84 3.76 16.55; Br84 4.07 0.02 17.44; Br85 7.30 0.80 17.25; H86 6.91 2.11 14.66", "saddle 1": "Ge28 6.01 1.43 11.18; Ge37 3.99 -1.34 13.37; Ge38 3.99 4.09 13.37; Ge39 8.06 -1.47 13.27; Ge45 6.10 -0.04 13.12; Ge49 4.55 0.80 17.24; Ge53 1.86 1.51 15.25; Ge55 3.96 2.79 15.51; H78 3.42 3.98 16.37; Br84 4.31 2.32 19.06; Br85 6.94 0.32 17.36; H86 6.74 1.35 14.28", "saddle 2": "Ge28 6.00 1.43 11.24; Ge37 3.95 -1.41 13.30; Ge38 4.05 4.12 13.26; Ge39 7.98 -1.38 13.35; Ge45 5.94 0.04 13.25; Ge49 4.89 1.36 17.55; Ge53 2.02 1.41 15.19; Ge55 4.23 2.40 15.04; H78 4.19 3.47 16.20; Br84 5.80 3.20 18.77; Br85 6.88 0.06 17.26; H86 7.06 1.51 14.42", "the path's end": "Ge28 5.98 1.41 11.21; Ge37 3.95 -1.45 13.21; Ge38 4.13 4.14 13.22; Ge39 7.88 -1.24 13.39; Ge45 5.76 0.20 13.34; Ge49 4.61 2.00 17.89; Ge53 2.18 1.29 15.11; Ge55 4.45 2.10 14.62; H78 5.04 2.54 16.05; Br84 6.23 3.57 18.64; Br85 5.99 0.06 17.56; H86 7.11 2.10 15.64"}, "run_times": ["search for the lowest product with the learned potential PET-MAD and D3(BJ), 2 runs (86 atoms): 102 to 296 s each on 16 vCPUs (AMD EPYC).", "relaxations with the learned potential PET-MAD and D3(BJ) (86 atoms): 190 s on 8 vCPUs (AMD EPYC).", "search for the step's paths with the learned potential PET-MAD and D3(BJ) (86 atoms): 672 s on 16 vCPUs (AMD EPYC).", "starts for a second search with the learned potential PET-MAD and D3(BJ) (86 atoms): 228 s on 8 vCPUs (AMD EPYC).", "searches for saddles and their ends with a learned potential, and not DFT (86 atoms): 27 s on one shared H100.", "single points on a second search's paths with the learned potential PET-MAD and D3(BJ) (86 atoms): 51 s on 4 vCPUs (AMD EPYC).", "first guesses at the step's saddles with the learned potential PET-MAD and D3(BJ) (86 atoms): 147 s on 16 vCPUs (AMD EPYC).", "relaxations with a learned potential, and not DFT (83 atoms): 8 s on one shared H100.", "checks of the proposed structures with the learned potential PET-MAD and D3(BJ) (86 atoms): 26 s on 8 vCPUs (AMD EPYC).", "single points of a molecule or a capped cluster in HSE06-D3(BJ), ωB97M-V, r²SCAN+rVV10, in a triple-zeta basis, in PySCF, 5 runs (31 to 34 atoms): 280 to 746 s each on 32 vCPUs (AMD EPYC, Intel Xeon).", "single points of a molecule or a capped cluster in HSE06-D3(BJ), ωB97M-V, r²SCAN+rVV10, in a triple-zeta basis, in PySCF (3 atoms): 24 s on 8 vCPUs (Intel Xeon)."]}